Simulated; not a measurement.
{"formula": "V2Mo", "space_group": "Fmmm", "property": "plasma frequency and Fermi velocity", "method": {"name": "r²SCAN", "program": "The DFT code and BoltzTraP2 26.3.1", "known_error": "In our tests on 28 metals, its plasma frequencies missed the measured ones by 13% in the median and were mostly too high, most of all in the magnets Fe and FeSn, at 1.7 and 2.6 times the measured."}, "notes": ["BoltzTraP2 interpolated the bands from 818 irreducible k-points. The sums over the Fermi surface are at 300 K, without spin–orbit coupling. The plasma frequency is Drude's, unscreened. All electrons are taken to have one mean free path λ, which isn't calculated. Correlations that make electrons heavier are left out."], "structure": {"cell": {"a": 3.051, "b": 4.405, "c": 12.518}, "sites": [["V", "8i", 0, 0, 0.3299], ["Mo", "4a", 0, 0, 0]], "relaxed_in": "r²SCAN", "starting_structure": "a calculated one, made by putting other elements into a structure from the Materials Project or the Crystallography Open Database and relaxing it with the learned potential PET-OMat"}, "values": {"plasma_frequency_eV": 7.22, "rms_fermi_velocity_1e5_m_per_s": 5.22, "resistivity_times_mean_free_path_1e-16_ohm_m2": 5.31, "lowest_plasma_frequency_eV": 6.93, "highest_plasma_frequency_eV": 7.69, "resistivity_times_mean_free_path_along_best_axis_1e-16_ohm_m2": 4.73, "resistivity_times_mean_free_path_along_worst_axis_1e-16_ohm_m2": 5.85}, "ground_state": {"method": "r²SCAN", "program": "dft", "energy_above_hull_meV_per_atom": 34, "magnetic_order": "none"}, "notes_on_the_results": {"notes": ["The plasma frequency is 7.69 eV along a, 7.00 along b and 6.93 along c, with a root mean square of 7.22. On their own k-mesh, these sums have 1.02 states per eV and atom at the Fermi level.", "The resistivity times λ is 4.73 × 10⁻¹⁶ Ω m² along a, 5.48 along b and 5.85 along c, with a harmonic mean of 5.31.", "The remaining notes are on the crystal's structure and ground state.", "Another structure of this formula, one from Alexandria in space group C2/m, lies 23 meV per atom below the crystal."]}, "run_times": {"this_property": ["r²SCAN single point with band energies, 3 runs (3 atoms, 1,125 k-points): from 12 s (bands at 290 k-points) to 23 s (bands at 818 k-points) on 4 vCPUs (Intel Xeon), summing to 49 s.", "BoltzTraP2, band interpolation and Boltzmann transport, 2 runs (3 atoms, 6 bands): 10 s (290 irreducible k-points) and 15 s (818 irreducible k-points) on 4 vCPUs (AMD EPYC).", "Together these used 4.9 vCPU-minutes."]}}